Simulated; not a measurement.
{"material": "amorphous Hf₀.₇Ca₀.₃O₁.₇ on 4H-SiC", "family": "amorphous insulators on GaN and silicon carbide", "design": {"channel": "4H-SiC", "host": "Hf", "guest": "Ca", "share": 0.3, "nitrogen": 0}, "what": "band alignment of amorphous Hf₀.₇Ca₀.₃O₁.₇ on 4H-SiC(0001)", "method": "The line-up is the mean of 10 stacks in r²SCAN, and the insulator's edges are the median of 6 vibrating cells in dielectric-dependent PBE0. All were quenched with the learned potential PET-MAD. The channel's edges are HSE06's, with spin–orbit coupling. The code is our DFT code, but for the channel's lattice and spin–orbit shift and the permittivity, which are VASP's. The interfaces are abrupt, with no interlayer. A stack has a gap if r²SCAN gives it over 0.3 eV at its one k-point. The others are averaged in, and the barriers are unsound if they are the majority. The optical permittivity is from r²SCAN in VASP.", "check_against_measurements": {"summary": "Barriers for holes were compared with 18 photoemission values from three groups, mostly of simple oxides on GaN. A change of insulator within one group's values was 0.63 eV off, against 1.03 eV for predicting no change, but among the metal oxides alone it was hardly better than predicting no change. Barriers for electrons failed the same check (1.6 eV off, no better than no change), and oxynitrides, the interface's own dipole and the other properties are unchecked.", "properties": {"barrier for holes": {"bar": "missed, with an error in a change of 0.63 eV, where 0.5 was allowed and predicting no change gives 1.03", "least_change_taken_as_resolved": "0.65 eV"}}, "failed": {"barrier for electrons": "an error in a change of 1.63 eV, against a bar of 0.50 and 1.60 for predicting no change"}}, "known_limit": "Against 12 measured cases on GaN and SiC, ten of this method's conduction edges were within about 0.8 eV, as often high as low. MgO's was about 3 eV too low, and that of an oxide of Al and Ti 1.5 eV too high. So a change in the barrier for electrons between insulators was no better than predicting none.", "caveats": ["By our own rule, a cell is partly crystallised if its cations' strongest Bragg peak is over half a perfect crystal's. Glassy ones have 0.15 to 0.4 of it, and some lie between.", "The hybrid's gaps of these glasses can miss those of real films by about 2 eV either way. Silica's is 9.9 eV against a measured 8.9 (Afanas'ev and Stesmans, 2000), and MgO's barriers on GaN are 2.3 eV for holes and 0.1 for electrons, against a measured 1.2 and 2.8 (Supardan and colleagues, 2019)."], "against_photoemission": "This very pair wasn't compared. In the check's HfO₂ on 4H-SiC, the insulator's conduction edge over the channel's valence edge is 0.23 eV above one group's measured value, and the barrier for holes is 0.57 eV above one group's measured value. This design may miss by another amount.", "percent_of_stacks_with_a_gap": 100.0, "channel_gap_ev": 3.137, "values": {"electron_barrier_ev": 0.798, "hole_barrier_ev": 2.38, "insulator_gap_ev": 6.315, "density_g_cm3": 7.228, "optical_permittivity": 3.72}, "standard_errors_of_sampling": {"electron_barrier_ev": 0.18, "hole_barrier_ev": 0.086, "insulator_gap_ev": 0.163, "density_g_cm3": 0.1, "optical_permittivity": 0.042}, "partly_crystallised_but_counted_with_the_rest": {"stacks": "2 of 10", "cells_of_the_glass": "0 of 6"}, "definitions": "The barrier for holes is the channel's valence edge less the insulator's, and that for electrons is the insulator's conduction edge less the channel's. By our own rule, the glass's valence edge passes over one filled level for every 20 anions, which in oxides usually puts it 0.2 to 0.7 eV under the highest, and with nitrogen can put it further. Its conduction edge passes over up to as many empty levels that are spread over fewer than ten atoms.", "run_times": ["r²SCAN and HSE06 on the channel's crystal in our DFT code (8 atoms): 8 s on 16 vCPUs (Intel Xeon).", "melt, quench and vibrations of the glass with PET-MAD, 6 runs (100 atoms): 1,491 to 6,026 s each on 4 vCPUs (AMD EPYC).", "r²SCAN relaxation of the glass in our DFT code, 6 runs (100 atoms): 121 to 696 s each on 16 vCPUs (AMD EPYC).", "levels of the glass in our DFT code, once with HSE06 and twice with dielectric-dependent PBE0, 6 runs (100 atoms): 595 to 1,280 s each on 16 vCPUs (AMD EPYC, Intel Xeon).", "melt and quench of the insulator on the channel with PET-MAD, 10 runs (277 atoms): 657 to 1,411 s each on 16 vCPUs (AMD EPYC, Intel Xeon).", "r²SCAN relaxation of the stack in our DFT code, 10 runs (373 atoms): 231 to 548 s each on 16 vCPUs (AMD EPYC, Intel Xeon)."]}